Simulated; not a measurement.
{"formula": "Zr3Tc2Au", "space_group": "P4/mmm", "property": "Mössbauer parameters", "of": {"nucleus": "197Au"}, "method": {"name": "r²SCAN", "program": "dft", "known_error": "Those of linear gold(I) were 11 to 38% too small, and those of square-planar gold(III) up to 1.9 mm/s off, most of all where the measured one is near zero."}, "notes": ["Spin–orbit coupling is left out, which can move the gradients at and beside Au. In our tests it moved some heavy elements' by next to nothing, and Bi's in Bi₂Se₃ by over half.", "The line was fitted to shifts from −1.47 to +2.45 mm/s, so one outside that range may be further off."], "values": {"sites": {"Au": {"isomer_shift_mm_per_s": null, "quadrupole_splitting_mm_per_s": -1.99, "Vzz_1e21_V_per_m2": -18.8, "asymmetry": 0, "Vzz_axis": "along c (towards a neighbouring Tc)"}}}, "structure": {"cell": {"a": 3.329, "c": 9.988}, "sites": [["Zr", "1a", 0, 0, 0], ["Zr", "2g", 0, 0, 0.3176], ["Tc", "2h", 0.5, 0.5, 0.1673], ["Au", "1d", 0.5, 0.5, 0.5]], "relaxed_in": "r²SCAN", "starting_structure": "a calculated one from the Open Quantum Materials Database"}, "ground_state": {"method": "r²SCAN", "program": "dft", "energy_above_hull_meV_per_atom": 0, "magnetic_order": "none"}, "notes_on_the_results": {"notes": ["The parameters are for atoms at rest. Velocities are for the γ ray of 77.3 keV. The splitting has the sign of eQVzz, for the ground level's tabulated quadrupole moment Q of +547 mb (Stone, IAEA, INDC(NDS)-0833, 2021).", "At Au the isomer shift comes out as +5.61 mm/s.", "By Löwdin's projections in the DFT code, Au's d orbitals hold 9.55 electrons, and dxy + dx²−y² − (dxz + dyz)/2 − dz² is +0.03, with z along the axis of Vzz. These counts move charge from anions to cations, so they compare only between sites with like neighbours, and to about 0.03 electron. A positive imbalance makes Vzz more positive, but uneven p orbitals, which aren't counted, often outweigh it.", "The isomer shift is against a source in Pt, from the density at the nucleus by a straight line that is fitted to the measured shifts of 12 sites. It misses those by nearly a fifth of their range, so the shift isn't given as a value."]}, "run_times": {"this_property": ["r²SCAN single point with electric field gradients (6 atoms, 3,468 k-points): 80 s on 4 vCPUs (Intel Xeon).", "r²SCAN single point with electric field gradients on a coarser k-mesh as a check (6 atoms, 1,800 k-points): 29 s on 4 vCPUs (Intel Xeon).", "r²SCAN single point (6 atoms, 768 k-points): 27 s on 4 vCPUs (Intel Xeon).", "Together these used 9.1 vCPU-minutes."]}}